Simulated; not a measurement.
{"formula": "Pd14Te", "space_group": "P-1", "property": "magnetic ground state among collinear orders", "method": {"name": "r²SCAN", "program": "dft", "known_error": "On metals with no moment on V to Ni or in an f shell in our tests, it told rightly whether a magnet has a net moment or is an antiferromagnet in 4 of 7, gave moments to 7 of 18 that have no magnetic order, and made weak magnets' moments several times too large. Its competing phases and elements may have used any of our builds. Put on one zero, their energies agreed within 0.13 meV per atom in nine of ten, but about one magnetic run in fifty ended in another state."}, "notes": ["The moments are spins alone, and a site's is that within a sphere whose radius is about 0.4 of its atom's shortest bond.", "A label such as Pd1 counts that element's sites, in the structure's order.", "The values with spin–orbit coupling rest on a further run, with no atom moved and the spins started along c. All the others leave it out."], "caution": "Some of these results are doubtful; see the notes after them.", "values": {"magnetic_order": "ferromagnetic", "kind_of_order_is_decided_in_this_method": false, "net_moment_μB_per_formula_unit": 3.27, "magnetisation_T": 0.16, "site_moments_μB": {"Pd1": 0.04, "Pd2": 0.31, "Pd3": 0.42, "Pd4": 0.32, "Pd5": 0.05, "Pd6": 0.03, "Pd7": 0.3, "Pd8": 0.43, "Pd9": 0.38, "Pd10": 0.12, "Pd11": 0.14, "Pd12": 0.38, "Pd13": 0.38, "Pd14": 0.13}, "spin_polarisation_at_fermi_level_percent": -57, "with_spin_orbit": {"sizes_of_spin_moments_μB": {"Pd": {"from": 0.03, "to": 0.4}}, "net_spin_moment_μB_per_formula_unit": 2.97}, "without_it_on_the_same_k_points": {"sizes_of_spin_moments_μB": {"Pd": {"from": 0.03, "to": 0.42}}, "net_spin_moment_μB_per_formula_unit": 3.14}, "list_of_orders": [{"order": "spins opposed in none of the Pd3–Pd3 pairs at 2.83 Å, none of the Pd13–Pd13 pairs at 4.77 Å, all of the Pd11–Pd11 pairs at 6.37 Å and 1/3 of the Pd2–Pd2 pairs at 7.45 Å", "energy_meV_per_magnetic_atom": -0.1}, {"order": "parallel spins", "energy_meV_per_magnetic_atom": 0}, {"order": "spins opposed in all of the Pd3–Pd3 pairs at 2.83 Å, none of the Pd13–Pd13 pairs at 4.77 Å and 2/3 of the Pd2–Pd2 pairs at 7.45 Å (0.2 μB on only 2/3 of the Pd)", "energy_meV_per_magnetic_atom": 6.7}]}, "structure": {"cell": {"a": 4.822, "b": 7.444, "c": 13.04, "alpha": 81.13, "beta": 90.12, "gamma": 90.8}, "sites": [["Pd", "2i", 0.0829, -0.08, 0.4146], ["Pd", "2i", 0.0755, 0.116, 0.2128], ["Pd", "2i", 0.0825, 0.316, 0.0169], ["Pd", "2i", 0.093, 0.5148, 0.8214], ["Pd", "2i", 0.1017, 0.7134, 0.6225], ["Pd", "2i", 0.2424, 0.5599, 0.4461], ["Pd", "2i", 0.2405, 0.7525, 0.2444], ["Pd", "2i", 0.2471, 0.95, 0.0488], ["Pd", "2i", 0.2577, 0.1492, 0.8533], ["Pd", "2i", 0.2555, 0.3463, 0.6561], ["Pd", "2i", 0.4037, 0.3866, 0.2766], ["Pd", "2i", 0.412, 0.5834, 0.0808], ["Pd", "2i", 0.4215, 0.7846, 0.8849], ["Pd", "2i", 0.4257, 0.9842, 0.6863], ["Te", "2i", 0.384, 0.2182, 0.4767]], "relaxed_in": "r²SCAN", "starting_structure": "a calculated one from the Open Quantum Materials Database"}, "ground_state": {"method": "r²SCAN", "program": "dft", "energy_above_hull_meV_per_atom": 15}, "notes_on_the_results": {"notes": ["By their coarse meshes of k-points, the list's energies can be several meV off.", "The polarisation is averaged over about 0.1 eV, and is negative since it favours the minority spin.", "The crystal's relaxation moved far from the starting structure.", "The magnetic order is undecided, since the lowest states are too close to rank with confidence. One of them has opposed spins and no net moment, and the values are for another. DFT often gives a metal weak moments that the real one lacks, so this one's may not be real.", "This is the lowest state found from 58 collinear starts. The list's distances and energies, per magnetic atom, are from rougher runs with fewer k-points, on the structure relaxed from parallel spins. With the full k-points, and relaxed only where that promised a gain, the best other state lies within 0.1 meV per magnetic atom of it. The list leaves out further states, from +6.8 up. The atoms that count as magnetic here are 4/7 of the Pd."]}}